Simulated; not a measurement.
{"title": "On fluorinated anatase TiO₂(101), with 10.3 F per nm², one Ti atom takes 4 NMe₂ in exchange for the surface's halide", "sort": "ligand exchange", "process": "A model of a step in thermal atomic layer etching. Materials and reagents are varied systematically, so this pair needn't be a known or workable etch.", "surface": "fluorinated anatase TiO₂(101), with 10.3 F per nm². The reacting atom is one of the top Ti atoms, chosen for its bonds to F. It starts with 4 O and 2 F as neighbours, of which 1 F is terminal.", "notation": "Each energy is that of its equation's right side less the left, so it's negative where energy is released. What isn't in square brackets is a gas. NMe₂ is dimethylamide.", "series": [{"series": "On fluorides and fluorinated surfaces, a metal atom takes 4 NMe₂ in exchange for the surface's halide", "what_changes": "the surface", "here": "fluorinated anatase TiO₂(101), with 10.3 F per nm²"}, {"series": "On fluorinated anatase TiO₂(101), with 10.3 F per nm², one Ti atom takes 4 of an anionic ligand in exchange for the surface's halide", "what_changes": "the ligand", "here": "NMe₂"}, {"series": "On fluorinated anatase TiO₂(101), with 10.3 F per nm², one Ti atom takes one NMe₂ after another", "what_changes": "their number", "here": 4}, {"series": "On fluorides and fluorinated surfaces, a metal atom takes as many NMe₂ as its valence", "what_changes": "the surface", "here": "fluorinated anatase TiO₂(101), with 10.3 F per nm²"}], "method": {"slab": "The slab was cut from the bulk crystal, with 4 corrugated layers, of which the lowest is held. Some of the top layer's O were each exchanged for two F, at places that were sought with the learned potential PET-MAD and ranked in r²SCAN+rVV10. Its back has the same ending, which is held too. For this record DFT relaxed all but the 42 held atoms of the slab's 156 (Ti₄₈O₈₄F₂₄), in a periodic cell of 11.33 by 10.25 Å at 90° (1.16 nm²) that is 35 Å high.", "dft": "Plane-wave PAW DFT in our DFT code, with a cutoff of 570 eV (around which the plane waves fade out), a 2×2 mesh of k-points shifted from Γ by 0.5 and 0.5 of a step, Gaussian smearing of 0.02 eV and a dipole correction. Each gas is one molecule in a box, at the same cutoff. Structures were converged on r²SCAN+rVV10's own forces, to 0.03 eV/Å unless a doubt says otherwise, by our optimiser, in which a learned potential only chooses the next point. Each energy is then a single point with a search for lower electronic states, magnetic ones included. The values in HSE06-D3(BJ), rev-vdW-DF2, RPBE and ωB97M-V are such single points on r²SCAN+rVV10's structures, and not those methods' own minima or saddles. RPBE has no dispersion term, so can put a state that dispersion binds, as it does a large adsorbed molecule, far too high.", "search": "Each changed surface was searched with the potential PET-MAD-S 1.6, learned from r²SCAN without spin, with D3(BJ) added, in 480 to 672 relaxations from random starts, short hot dynamics, ligands placed anew and hops of anions. Only forms in which every ligand is whole and bonded to the reacting atom, and no other metal atom has moved by over 1.6 Å, were counted. Those counts include a deeper search, from new starts and with more moves of anions, for the surface with 3 NMe₂ on its Ti atom and 3 F fewer, the surface with 4 NMe₂ on its Ti atom and 4 F fewer and the surface without its Ti atom and 4 F. The vacancy was also searched without the limit on moves, which found nothing over 0.1 eV below the given form. More starts were then made from these states' forms and their relatives' (with other ligands, or more or fewer, on this slab or a like one), and most were first relaxed and ranked with a second learned potential. Such a start led DFT to the given form of [the surface with 3 NMe₂ on its Ti atom and 3 F fewer], [the surface with 4 NMe₂ on its Ti atom and 4 F fewer] and [the surface without its Ti atom and 4 F]. This record's counts and times leave out that ranking, and the starts that weren't kept. Molecules' shapes and spins were searched with the learned potential OrbMol-v2. DFT relaxed the lowest one or few of each, and its own lowest is given. A lower form may exist."}, "known_errors": ["This sort missed our check against the temperatures at which chlorosilanes and TiCl₄ begin to etch fluoride powders, which tests only an order. Over 17 cases, the energy of an atom's whole removal from one flat face in r²SCAN+rVV10 put 28 of 38 like pairs (74%) in the measured order, where the mark was 75% and chance gives 50%. Those cases rest on seven slabs, and no other ligand or sort of surface was tested.", "A search with twice the effort and another seed led DFT to a form of one of the changed surfaces over 0.1 eV lower in 11 of 46 repeated cases (by up to 1.33 eV). Those repeats were made without any deeper search. On halides, slabs with 1.5 to 2.1 times the atoms changed 12 cases' energies by 0.076 eV on average (2.1% of their mean size), and by at most 0.22. VASP, on the same structures and where it found the same total moments, changed 26 cases' energies by 0.035 eV on average (1.3% of their mean size), and by at most 0.18. A finer k-mesh changed 24 cases' energies by 0.007 eV on average (0.2% of their mean size), and by at most 0.08.", "With two or more ligands on the atom, one search alone can miss a far lower form. ", "Molecules and crystals passed our check of the changes between like cases, against measured or tabulated enthalpies, which include the vibrations that these energies lack. r²SCAN+rVV10's mean errors, with their shares of the enthalpies' mean size, were 0.17 eV (5%) for 19 sublimations of halides, 0.10 eV (9%) for 13 gaseous dimers and adducts, 0.31 eV (33%) for 9 gas reactions that each exchange two to four F for Cl (half of it from InF₃ alone) and 0.33 eV (35%) for 4 reactions that form gaseous acetylacetonates. In the first two groups its values mostly lie above the enthalpies. On r²SCAN+rVV10's structures the four shares were 4, 8, 50 and 52% in HSE06-D3(BJ); 11, 10, 39 and 46% in rev-vdW-DF2; 43, 42, 41 and 53% in RPBE; 4, 5, 35 and 24% in ωB97M-V.", "Energies are electronic ones, extrapolated to no smearing, with no zero-point, thermal or entropy terms and no spin–orbit coupling. They hold for this slab and coverage, and the slab's size wasn't varied for this case.", "These are differences between minima. No barrier was calculated, nor any decomposition of the ligands, and each gas is the one written molecule, though some would condense or form larger ones."], "doubts": ["Some of these results are doubtful; see the notes after them."], "values": [{"quantity": "energy to take up the last ligand from its acid", "definition": "[the surface with 3 NMe₂ on its Ti atom and 3 F fewer] + HNMe₂ → [the surface with 4 NMe₂ on its Ti atom and 4 F fewer] + HF", "eV": {"r²SCAN+rVV10": 1.29, "HSE06-D3(BJ)": 1.18, "rev-vdW-DF2": 1.26, "RPBE": 2.01}, "agreement": "The 3 methods with dispersion agree on the sign, and span 0.11 eV, or 9% of r²SCAN+rVV10's value. RPBE, without dispersion, has the same sign as r²SCAN+rVV10."}, {"quantity": "energy for the atom to leave with its ligands", "definition": "[the surface with 4 NMe₂ on its Ti atom and 4 F fewer] → [the surface without its Ti atom and 4 F] + Ti(NMe₂)₄", "eV": {"r²SCAN+rVV10": 3.19, "HSE06-D3(BJ)": 3.31, "rev-vdW-DF2": 2.59, "RPBE": -0.41, "ωB97M-V": 3.28}, "agreement": "The 4 methods with dispersion agree on the sign, and span 0.72 eV, or 23% of r²SCAN+rVV10's value. RPBE, without dispersion, has the opposite sign to r²SCAN+rVV10."}, {"quantity": "energy for the atom to leave as its plain halide", "definition": "[the starting surface] → [the surface without its Ti atom and 4 F] + TiF₄", "eV": {"r²SCAN+rVV10": 3.5, "HSE06-D3(BJ)": 3.53, "rev-vdW-DF2": 2.78, "RPBE": 1.11, "ωB97M-V": 3.47}, "agreement": "The 4 methods with dispersion agree on the sign, and span 0.75 eV, or 21% of r²SCAN+rVV10's value. RPBE, without dispersion, has the same sign as r²SCAN+rVV10."}, {"quantity": "energy of the whole removal from this site", "definition": "[the starting surface] + 4 HNMe₂ → [the surface without its Ti atom and 4 F] + Ti(NMe₂)₄ + 4 HF", "eV": {"r²SCAN+rVV10": 7.67, "HSE06-D3(BJ)": 7.39, "rev-vdW-DF2": 6.72, "RPBE": 5.76, "ωB97M-V": 7.59}, "agreement": "The 4 methods with dispersion agree on the sign, and span 0.95 eV, or 12% of r²SCAN+rVV10's value. RPBE, without dispersion, has the same sign as r²SCAN+rVV10."}, {"quantity": "energy to take up the last ligand from another reagent", "definition": "[the surface with 3 NMe₂ on its Ti atom and 3 F fewer] + Ga(NMe₂)₃ → [the surface with 4 NMe₂ on its Ti atom and 4 F fewer] + GaF(NMe₂)₂", "eV": {"r²SCAN+rVV10": 0.56, "HSE06-D3(BJ)": 0.49, "rev-vdW-DF2": 0.57, "RPBE": 1.1}, "agreement": "The 3 methods with dispersion agree on the sign, and span 0.08 eV, or 14% of r²SCAN+rVV10's value. RPBE, without dispersion, has the same sign as r²SCAN+rVV10."}, {"quantity": "energy of the whole removal from this site by that reagent", "definition": "[the starting surface] + 4 Ga(NMe₂)₃ → [the surface without its Ti atom and 4 F] + Ti(NMe₂)₄ + 4 GaF(NMe₂)₂", "eV": {"r²SCAN+rVV10": 4.73, "HSE06-D3(BJ)": 4.66, "rev-vdW-DF2": 3.95, "RPBE": 2.12, "ωB97M-V": 4.8}, "agreement": "The 4 methods with dispersion agree on the sign, and span 0.85 eV, or 18% of r²SCAN+rVV10's value. RPBE, without dispersion, has the same sign as r²SCAN+rVV10."}], "notes": ["In the search for the surface with 3 NMe₂ on its Ti atom and 3 F fewer, the learned potential met a form 0.73 eV below the given one, in which a ligand was no longer bonded to the reacting atom, and which DFT didn't calculate. That form was passed over, so the state may be metastable.", "With 3 NMe₂, 1 of the surface's own O has changed site. That state's energy includes this, on which the methods can differ much.", "With 3 NMe₂, the Ti atom has moved 2.7 Å from its site, and is already partly removed.", "With 4 NMe₂, 1 of the surface's own O has changed site. That state's energy includes this, on which the methods can differ much.", "With 4 NMe₂, the Ti atom has moved 4.1 Å from its site, and is already partly removed.", "With 4 NMe₂, a ligand is mainly bonded to a neighbouring Ti atom.", "Around the vacancy, 1 of the surface's own O has changed site. That state's energy includes this, on which the methods can differ much."], "states": {"about": "All of these are r²SCAN+rVV10's, unless a key names another method. An atom's number is its place in the cell, and a bonded neighbour is any atom within about 1.3 times the sum of the covalent radii. A slab's gap and edges are those of the whole thin slab at its k-points, surface states and underside included, so they aren't the material's own. Those points omit Γ, so they can overstate even the slab's gap, and serve only to compare states. Where a molecule has no bound empty level, its LUMO is a state of its box. The dipole is the whole cell's, and is positive where its positive end is on top. Numbers differ from state to state. Positions are those of the reacting atom, its ligands and their bonded neighbours, or of the atoms around a vacancy, with the vacuum along +z.", "each": [{"state": "the starting surface", "formula": "Ti₄₈O₈₄F₂₄", "bonded_neighbours_Å": {"Ti144": "F156 1.75, F150 1.99, O138 1.93, O137 1.93, O131 1.97, O118 2.07"}, "bonds_that_tie_it_to_the_surface_Å": {"Ti144": [1.93, 1.93, 1.97, 1.99, 2.07]}, "bader_charges_e": {"Ti144": 2.42}, "gap_eV": {"r²SCAN+rVV10": 2.98, "HSE06-D3(BJ)": 4.13}, "band_edges_from_the_vacuum_eV": {"r²SCAN+rVV10": {"highest_filled": -9.61, "lowest_empty": -6.63}, "HSE06-D3(BJ)": {"highest_filled": -10.48, "lowest_empty": -6.35}}, "dipole_e_Å": -0.02, "positions_Å": "O118 7.54 7.32 17.61; O131 7.54 4.38 18.50; O137 9.43 5.88 19.04; O138 5.65 5.88 19.03; Ti144 7.54 6.17 19.33; F150 7.54 8.07 19.91; F156 7.54 5.75 21.02"}, {"state": "the surface with 3 NMe₂ on its Ti atom and 3 F fewer", "formula": "Ti₄₈C₆H₁₈N₃O₈₄F₂₁", "other_starts_relaxed_by_dft_lie_higher_by_eV": [0.23, 0.23, 0.27, 0.27, 0.3], "bonded_neighbours_Å": {"Ti144": "N154 1.88, N163 1.89, N172 2.19, F149 2.01, O137 2.13, O138 2.32"}, "bonds_that_tie_it_to_the_surface_Å": {"Ti144": [2.01, 2.13, 2.32]}, "ligands'_bonds_to_metal_atoms_Å": ["NMe₂: N154–Ti144 1.88", "NMe₂: N163–Ti144 1.89", "NMe₂: N172–Ti140 2.08, N172–Ti144 2.19"], "rise_from_its_starting_place_Å": 1.75, "bader_charges_e": {"Ti144": 2.17, "N154": -1.17, "N163": -1.16, "N172": -1.21, "sum over the ligands": -1.1}, "gap_eV": {"r²SCAN+rVV10": 0.97, "HSE06-D3(BJ)": 1.86}, "dipole_e_Å": 1.31}, {"state": "the surface with 4 NMe₂ on its Ti atom and 4 F fewer", "formula": "Ti₄₈C₈H₂₄N₄O₈₄F₂₀", "other_starts_relaxed_by_dft_lie_higher_by_eV": [0.84, 1.03, 1.03, 1.17], "bonded_neighbours_Å": {"Ti144": "N171 1.88, N162 1.88, N180 2.17, N153 2.57, O137 1.91"}, "bonds_that_tie_it_to_the_surface_Å": {"Ti144": [1.91]}, "ligands'_bonds_to_metal_atoms_Å": ["NMe₂: N153–Ti139 2.05, N153–Ti144 2.57", "NMe₂: N162–Ti144 1.88", "NMe₂: N171–Ti144 1.88", "NMe₂: N180–Ti140 2.12, N180–Ti144 2.17"], "rise_from_its_starting_place_Å": 2.29, "bader_charges_e": {"Ti144": 2.1, "N153": -1.19, "N162": -1.19, "N171": -1.18, "N180": -1.21, "sum over the ligands": -1.66}, "gap_eV": {"r²SCAN+rVV10": 1.43, "HSE06-D3(BJ)": 2.35}, "band_edges_from_the_vacuum_eV": {"r²SCAN+rVV10": {"highest_filled": -5.36, "lowest_empty": -3.93}, "HSE06-D3(BJ)": {"highest_filled": -5.94, "lowest_empty": -3.59}}, "dipole_e_Å": 1.71, "positions_Å": "O137 3.89 8.15 19.95; Ti139 5.65 11.21 19.33; Ti140 3.90 6.20 19.27; Ti144 4.81 8.15 21.62; N153 5.48 10.61 21.29; C154 4.47 11.37 22.05; C155 6.74 10.77 22.03; H156 3.48 11.28 21.62; H157 4.44 11.01 23.08; H158 4.75 12.43 22.08; H159 7.54 10.19 21.59; H160 6.60 10.45 23.07; H161 7.05 11.82 22.05; N162 3.88 8.46 23.22; C163 4.18 8.14 24.60; C164 2.52 8.95 23.06; H165 4.26 9.04 25.21; H166 3.39 7.51 25.03; H167 5.12 7.58 24.68; H168 1.80 8.23 23.49; H169 2.38 9.91 23.56; H170 2.27 9.10 22.01; N171 6.64 7.76 21.83; C172 7.49 7.50 20.70; C173 7.39 7.72 23.07; H174 6.91 7.39 19.78; H175 8.27 8.28 20.60; H176 8.03 6.55 20.81; H177 7.72 6.69 23.28; H178 8.29 8.35 22.99; H179 6.81 8.09 23.91; N180 4.12 6.11 21.38; C181 5.02 5.10 21.94; C182 2.79 5.91 21.99; H183 6.00 5.15 21.46; H184 5.14 5.25 23.02; H185 4.61 4.10 21.79; H186 2.09 6.68 21.65; H187 2.86 5.97 23.08; H188 2.37 4.94 21.72"}, {"state": "HNMe₂", "formula": "C₂H₇N", "bonded_neighbours_Å": {"H1": "N2 1.01"}, "bader_charges_e": {"H1": 0.34, "N2": -1.03}}, {"state": "HF", "formula": "HF", "bonded_neighbours_Å": {"H1": "F2 0.92"}, "bader_charges_e": {"H1": 0.72, "F2": -0.72}}, {"state": "the surface without its Ti atom and 4 F", "formula": "Ti₄₇O₈₄F₂₀", "other_starts_relaxed_by_dft_lie_higher_by_eV": [0.09, 0.11, 0.27], "bonded_neighbours_Å": {"F151": "Ti123 1.98, Ti141 2.00", "O138": "Ti121 1.79, Ti140 1.85", "O118": "Ti124 1.79, Ti108 1.86", "O131": "Ti123 1.77, Ti121 1.84", "Ti123": "O131 1.77, O111 1.88, O115 1.97, O130 2.08, F151 1.98, F147 1.98", "Ti124": "O114 1.78, O118 1.79, O129 1.93, O127 1.93, O135 2.14", "Ti140": "O120 1.80, O137 1.84, O138 1.85, O134 1.94, O128 2.07", "Ti141": "F148 1.76, F151 2.00, F144 2.04, O134 1.86, O130 1.89, O117 2.06"}, "gap_eV": {"r²SCAN+rVV10": 2.94, "HSE06-D3(BJ)": 4.1}, "dipole_e_Å": 0.5, "positions_Å": "O118 18.85 7.41 17.59; Ti123 9.31 3.95 18.30; Ti124 18.87 9.12 18.12; O131 7.54 3.99 18.49; O138 16.89 5.73 19.19; Ti140 15.12 6.24 19.05; Ti141 11.41 6.06 19.31; F151 9.44 5.80 19.01"}, {"state": "Ti(NMe₂)₄", "formula": "TiC₈H₂₄N₄", "bonded_neighbours_Å": {"Ti1": "N2 1.91, N29 1.91, N11 1.91, N20 1.91"}, "bader_charges_e": {"Ti1": 2.07, "N2": -1.22, "N11": -1.22, "N20": -1.22, "N29": -1.22}, "homo_lumo_gap_eV": {"r²SCAN+rVV10": 3.46, "HSE06-D3(BJ)": 4.55}, "positions_Å": "Ti1 9.67 9.92 9.76; N2 10.43 8.51 10.80; C3 10.76 7.16 10.43; C4 10.82 8.83 12.16; H5 10.26 6.43 11.08; H6 11.84 6.97 10.51; H7 10.46 6.96 9.40; H8 10.31 8.19 12.89; H9 10.58 9.87 12.40; H10 11.90 8.70 12.31; N11 7.88 10.26 10.35; C12 7.03 11.04 9.48; C13 7.20 9.79 11.52; H14 6.65 11.94 9.99; H15 6.15 10.46 9.15; H16 7.57 11.36 8.59; H17 6.81 10.62 12.13; H18 7.87 9.19 12.15; H19 6.34 9.15 11.26; N20 10.71 11.52 9.95; C21 12.15 11.40 9.90; C22 10.28 12.87 10.21; H23 12.45 10.37 9.73; H24 12.62 11.73 10.85; H25 12.59 12.02 9.10; H26 10.63 13.56 9.43; H27 10.66 13.24 11.17; H28 9.19 12.92 10.24; N29 9.67 9.40 7.92; C30 8.68 8.43 7.49; C31 10.48 9.88 6.82; H32 9.15 7.54 7.05; H33 8.00 8.86 6.73; H34 8.07 8.11 8.34; H35 9.87 10.36 6.05; H36 11.03 9.06 6.33; H37 11.21 10.61 7.18"}, {"state": "TiF₄", "formula": "TiF₄", "bonded_neighbours_Å": {"Ti1": "F4 1.75, F5 1.75, F3 1.75, F2 1.75"}, "bader_charges_e": {"Ti1": 2.42, "F5": -0.61}}, {"state": "Ga(NMe₂)₃", "formula": "GaC₆H₁₈N₃", "bonded_neighbours_Å": {"Ga1": "N11 1.81, N20 1.81, N2 1.81"}, "bader_charges_e": {"Ga1": 1.65, "N20": -1.27}}, {"state": "GaF(NMe₂)₂", "formula": "GaC₄H₁₂N₂F", "bonded_neighbours_Å": {"Ga1": "F2 1.76, N3 1.79, N12 1.79"}, "bader_charges_e": {"Ga1": 1.75, "F2": -0.75, "N12": -1.28}}]}, "notes_on_the_results": {"doubts": ["In the surface with 4 NMe₂ on its Ti atom and 4 F fewer the ligands come within 1.9 Å of their periodic images, so its energy is that of a crowded layer."]}, "run_times": ["r²SCAN+rVV10 relaxation in our DFT code, with the learned potential PET-MAD choosing the steps, 20 runs (151 to 188 atoms): 128 to 704 s each on 16 vCPUs (AMD EPYC, AMD EPYC 9755, Intel Xeon).", "r²SCAN+rVV10 single point in our DFT code, with a search for lower electronic states, 20 runs (151 to 188 atoms): 358 to 2,545 s each on 16 vCPUs (AMD EPYC, AMD EPYC 9755, Intel Xeon).", "search for low forms with the learned potential PET-MAD and D3(BJ), 11 runs (151 to 188 atoms): 2,123 to 4,906 s each on 16 vCPUs (AMD EPYC, Intel Xeon).", "search for low forms with the learned potential PET-MAD and D3(BJ) (156 atoms): 3,564 s on 32 vCPUs (AMD EPYC).", "rev-vdW-DF2 single point in our DFT code, with a search for lower electronic states, 5 runs (151 to 188 atoms): 239 to 1,378 s each on 16 vCPUs (AMD EPYC 9755, Intel Xeon).", "RPBE single point in our DFT code, with a search for lower electronic states, 5 runs (151 to 188 atoms): 280 to 1,311 s each on 16 vCPUs (AMD EPYC, AMD EPYC 9755).", "HSE06-D3(BJ) single point in our DFT code, with a search for lower electronic states (156 atoms): 48 s on one H200.", "ωB97M-V single point in our DFT code, with a search for lower electronic states (156 atoms): 125 s on one H200.", "HSE06-D3(BJ) single point in our DFT code, with a search for lower electronic states, 4 runs (151 to 188 atoms): 55 to 61 s each on one H100.", "ωB97M-V single point in our DFT code, with a search for lower electronic states, 3 runs (151 to 188 atoms): 136 to 197 s each on one H100.", "search for a molecule's low forms with the learned potential OrbMol-v2, 6 runs (2 to 37 atoms): 13 to 330 s each on 8 vCPUs (AMD EPYC, Intel Xeon).", "r²SCAN+rVV10 relaxation of a molecule in our DFT code, with the learned potential OrbMol-v2 choosing the steps, 6 runs (2 to 37 atoms): 12 to 100 s each on 16 vCPUs (AMD EPYC).", "r²SCAN+rVV10 single point of a molecule in our DFT code, with a search for lower electronic states, 3 runs (2 to 10 atoms): 32 to 60 s each on 8 vCPUs (AMD EPYC).", "rev-vdW-DF2 single point of a molecule in our DFT code, with a search for lower electronic states, 3 runs (2 to 10 atoms): 18 to 32 s each on 8 vCPUs (AMD EPYC).", "RPBE single point of a molecule in our DFT code, with a search for lower electronic states, 3 runs (2 to 10 atoms): 9 to 19 s each on 8 vCPUs (AMD EPYC).", "HSE06-D3(BJ) single point of a molecule in our DFT code, with a search for lower electronic states, 2 runs (2 to 10 atoms): 19 to 29 s each on 8 vCPUs (AMD EPYC).", "ωB97M-V single point of a molecule in our DFT code, with a search for lower electronic states, 2 runs (2 to 10 atoms): 66 to 83 s each on 8 vCPUs (AMD EPYC).", "r²SCAN+rVV10 single point of a molecule in our DFT code, with a search for lower electronic states, 3 runs (20 to 37 atoms): 36 to 93 s each on 16 vCPUs (AMD EPYC, Intel Xeon).", "rev-vdW-DF2 single point of a molecule in our DFT code, with a search for lower electronic states, 3 runs (20 to 37 atoms): 24 to 40 s each on 16 vCPUs (AMD EPYC).", "RPBE single point of a molecule in our DFT code, with a search for lower electronic states, 3 runs (20 to 37 atoms): 15 to 22 s each on 16 vCPUs (AMD EPYC).", "HSE06-D3(BJ) single point of a molecule in our DFT code, with a search for lower electronic states (37 atoms): 22 s on one H100.", "ωB97M-V single point of a molecule in our DFT code, with a search for lower electronic states (37 atoms): 44 s on one H100.", "HSE06-D3(BJ) single point of a molecule in our DFT code, with a search for lower electronic states, 3 runs (5 to 28 atoms): 11 to 15 s each on one H200.", "ωB97M-V single point of a molecule in our DFT code, with a search for lower electronic states, 3 runs (5 to 28 atoms): 10 to 29 s each on one H200."]}